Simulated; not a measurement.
{"formula": "Rb2Se2", "space_group": "P-62m", "property": "effective masses", "method": {"name": "r²SCAN+rVV10 without spin–orbit coupling or phonons, as the bare bands' conductivity masses, averaged over each edge's carriers at 300 K", "program": "The DFT code and BoltzTraP2 26.3.1", "known_error": "In our tests against HSE06 with spin–orbit coupling, r²SCAN's mean masses were 8% off for the electrons of 12 semiconductors and 13% off for the holes of nine, which were mostly too light."}, "notes": ["A carrier's mass is the harmonic mean over directions.", "The distance to the next band is the least at one k-point, among the states within 0.1 eV of the edge.", "Spin–orbit coupling splits a degenerate valence top, and can make the holes' density-of-states mass lighter.", "The remaining notes are on the crystal's structure and ground state.", "A real form can lie above another if it is made at high pressure or temperature. DFT can also misrank two forms, as r²SCAN puts rutile above anatase, and hcp Co above bcc.", "The gap in r²SCAN+rVV10 is typically 20 to 30% too narrow, by our tests."], "values": {"electron_mass_mₑ": 0.42, "electron_masses_by_direction_mₑ": {"in the ab plane": 2.1, "along c": 0.16}, "electron_density_of_states_mass_mₑ": 0.81, "effective_density_of_conduction_states_at_300_K_per_cm3": 1.8e+19, "conduction_bottom_at": "A", "distance_to_the_next_conduction_band_eV": 0.16, "hole_mass_mₑ": 2.5, "hole_masses_by_direction_mₑ": {"in the ab plane": 8.1, "along c": 1.1}, "hole_density_of_states_mass_mₑ": 5.1, "effective_density_of_valence_states_at_300_K_per_cm3": 2.9e+20, "valence_top_at": "Γ", "distance_to_the_next_valence_band_eV": 0.0}, "structure": {"cell": {"a": 9.272, "c": 6.145}, "sites": [["Rb", "3f", 0.3134, 0, 0], ["Rb", "3g", 0.6479, 0, 0.5], ["Se", "2e", 0, 0, 0.3045], ["Se", "4h", "1/3", "2/3", 0.1969]], "relaxed_in": "r²SCAN+rVV10", "starting_structure": "a calculated one from the Materials Project"}, "ground_state": {"method": "r²SCAN+rVV10", "program": "dft", "energy_above_hull_meV_per_atom": 14, "magnetic_order": "none"}, "notes_on_the_results": {"notes": ["Two bands meet at the valence top.", "The remaining notes are on the crystal's structure and ground state.", "The crystal lies 14 meV per atom above another structure of this formula, one built by analogy with a form of RbTe, in space group Pbam."]}, "run_times": {"this_property": ["r²SCAN+rVV10 single point with band energies (12 atoms, 36 k-points, bands at 20 k-points): 34 s on 4 vCPUs (AMD EPYC).", "r²SCAN+rVV10 single point with band energies, 5 runs (12 atoms, 36 k-points): from 25 s (bands at 234 k-points) to 40 s (bands at 320 k-points) on 16 vCPUs (AMD EPYC), summing to 2.9 min.", "BoltzTraP2, band interpolation and Boltzmann transport (12 atoms, 9 bands, 563 irreducible k-points): 15 s on 4 vCPUs (AMD EPYC).", "Together these used 50 vCPU-minutes."]}}